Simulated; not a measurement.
{"formula": "ZnO", "crystal": "ZnO", "space_group": "P6_3mc", "property": "how much a point defect lowers the lattice thermal conductivity", "of": {"defect": "B on O's site", "site": "2b (0.3333, 0.6667, 0.3793)", "charge": 3, "unpaired_electrons": 0, "guest's_distance_from_that_site_in_r²SCAN_Å": 2.61, "masses_amu": {"B": 10.8, "O": 16.0}, "1e20_per_cm3_as_percent_of_the_atoms": 0.12}, "series": ["Defects on O's site in ZnO, at a charge of +3, as scatterers of heat", "B on O's site in ZnO, at each charge, as a scatterer of heat", "B on O's site in different crystals, at a charge of +3, as a scatterer of heat"], "method": {"programs": "VASP 6.6.1 for the forces, phono3py 4.13 for three-phonon scattering and the Boltzmann equation, FourPhonon 1.3 for four-phonon scattering, and our own scripts for the sum over the three lowest branches, isotope scattering (by Tamura's formula), relaxations, force constants and T-matrix", "steps": ["The defect's spin and starting structure were taken from a separate search of ours in VASP, among several structures. ", "It was relaxed in r²SCAN in supercells of 72 and 192 sites, and from r²SCAN's structure in HSE06 and in PBEsol in 72, each at that method's own lattice constants, in a uniform background charge. Since one k-point can distort a defect in the small supercell, r²SCAN relaxed it there with 3 symmetric ones, and the force that one alone then leaves was taken out of the other two methods' relaxations. Its distances and stretching constants are given for the large supercell in r²SCAN, and for the small one in the other two.", "In each of those, force constants were calculated for the guest and its first neighbours, and for any far-moved or spin-bearing atoms and their neighbours, by moves of ±0.02 Å, with symmetry used for equivalent atoms. In r²SCAN's small supercell that was done for the nearest 30 atoms, out to about the second neighbours, and every method takes the outer ones' part from there. HSE06 and PBEsol take the change from the small supercell to the large one from r²SCAN. Further out, to about 9 Å, the change in the force constants comes from the defect's strain and the pure crystal's third-order constants.", "Each phonon's rate of scattering is the T-matrix's, which holds to all orders for one defect in an endless crystal (after Mingo and others, 2010). It's averaged over the defect's orientations, multiplied by the concentration, and added to the phonon's other rates. A rate that is given for a frequency is a weighted mean over the phonons within about 12% of it, each scaled to it as the fourth power (or within about 20% and as the square, for the pure crystal's). So near a sharp resonance it can be far from the rate at that very frequency. Mass and bonds interfere, so their separate parts don't add up to the whole. A resonance here is a frequency at which one scattering channel's phase shift rises through an odd multiple of π/2, where that channel scatters as strongly as it can. It may be sharp or very broad, and is counted only if the shift goes on by at least 0.1π before it falls back. The shifts are found with the crystal's spectrum smoothed over about 0.2% of its highest frequency, so a resonance that needs a sharper feature of that spectrum, such as a flat band's edge, isn't counted. In 200 tests on coarser grids of frequencies and wavevectors, 96% gave the same result within 3%. In the others the lowest resonance moved by up to 60%, or was found on only one grid.", "The pure crystal was relaxed in each method, at 0 K and with no thermal expansion. HSE06's was relaxed in r²SCAN with the hybrid's change in the forces and stress added, as found in a supercell of 72 atoms.", "Its harmonic force constants come from moving each atom by ±0.02 Å, in r²SCAN in a supercell of 192 atoms. HSE06's and PBEsol's are those, plus the method's own difference from r²SCAN in 72 atoms. Each supercell has one k-point, away from Γ, and a cutoff of 420 eV. The dipoles' long-range part has VASP's Born charges in PBEsol, and the electronic permittivity in r²SCAN from our DFT code. It's multiplied by 1.09 in HSE06 and 0.88 in PBEsol, as fitted to their distant force constants.", "Its third- and fourth-order constants were fitted to the forces in small, randomly shaken supercells, in r²SCAN and in PBEsol. HSE06 has no fit of its own. It takes r²SCAN's, with the third order multiplied by 0.94, the ratio of the two methods' cubic forces in one shaken supercell.", "The conductivity is the lattice's alone, with three-phonon, four-phonon and natural isotope scattering, and is a mean over directions unless one is named. Relaxation times were summed over a mesh of 10,625 wavevectors, except in the three lowest branches, which our own script summed over 6,000 distinct ones that crowd towards Γ. There the three- and four-phonon rates are interpolated, with the three-phonon ones near Γ calculated on meshes two and four times as fine. For longer waves than were calculated, both are taken to fall as the square of the frequency. What the full solution of the Boltzmann equation adds to the relaxation times' result was taken from a mesh of 2,025 wavevectors, and the tunnelling between branches was added."], "known_error": "This method missed our pass mark against measurements at 300 K. For 11 impurities that give few free carriers, r²SCAN's added thermal resistivity is typically off by a factor of 1.6, either way, where the mark was 1.5. The worst three are off by 2.5 to 3, and the conductivity itself typically by 22%. Of 21 pairs of their samples that differ clearly, 15 are in the right order. A twelfth impurity gave no result. No oxide is in that check. It's much worse for dopants that give free carriers. For five in Si, 3C-SiC and GaN, the measured added resistivity is typically four times r²SCAN's, and can be far more, probably because the carriers' own scattering is left out. So these values aren't those of a crystal with that many free carriers. The change in the force constants is cut off beyond the nearest atoms, in every method alike. Against r²SCAN's own forces for a frozen sound wave, on ten dopants, that put the bonds' part of the scattering off by about 10% in the middle of the acoustic band, and by a typical factor of 1.5 (2.7 at worst) at the lowest frequencies tested, either way. Against published calculations of 12 defects, r²SCAN's added resistivity is within 40% for nine. For three shallow dopants it's about two to four times smaller than theirs, which we haven't explained."}, "structure": {"host": {"sites_in_r²SCAN": [["Zn", "2b", 0.3333, 0.6667, -0.0003], ["O", "2b", 0.3333, 0.6667, 0.3793]], "starting_structure": "a measured one from the Crystallography Open Database"}, "the_guest's_place_in_r²SCAN_as_fractions_of_the_cell": [0.377, 0.624, 0.878], "nearby_atoms_in_r²SCAN_in_Å_from_the_guest_with_x_along_a_and_y_in_the_plane_of_a_and_b": [["B", 0.0, 0.0, 0.0], ["O", 1.19, -0.69, -0.08], ["O", -0.07, 1.41, 0.03], ["O", -1.26, -0.65, 0.03], ["Zn", -1.54, 0.89, 1.53], ["Zn", 1.21, -0.7, -2.32], ["Zn", -0.21, 1.71, -2.22], ["Zn", -1.59, -0.68, -2.22], ["O", -0.3, 0.17, 2.83], ["Zn", 1.36, -2.65, 0.61], ["Zn", 2.97, 0.15, 0.61], ["Zn", 1.4, 2.85, 0.61], ["Zn", -1.77, -2.64, 0.61]]}, "notes": {"on all the methods": ["These values are for this defect alone, spread at random, with no clusters or precipitates. The higher concentrations may be far more than the crystal can dissolve.", "A charged defect comes with free carriers or with other defects that balance its charge, and their own scattering is left out, as is any heat that carriers conduct. For a shallow dopant, the free carriers can scatter more than the dopant does.", "The charge's pull on the ions is included only within the supercell. In 16 tests in r²SCAN, carrying it on to 11 Å by Coulomb's law typically raised the added resistivity by about 10% (from −4 to +21%), so it's probably a little low here, unless other charges screen that pull. The rates at the lowest frequencies typically rose by half, and at most nearly threefold, while some others fell. In 56 more tests it moved the lowest resonance by over 10% in about a tenth, and at most by a factor of two.", "In r²SCAN the guest has moved 2.6 Å off the site of the O that it replaces, so it isn't a plain substitution, and is more like an interstitial beside a vacancy.", "Spin–orbit coupling is left out.", "In r²SCAN, the added resistivity at 1e20 per cm³ changes by 4.5% without the finest mesh of wavevectors, by relaxation times, and by 0.11% if the second neighbours' own force constants come from the strain alone.", "In the small supercell, one k-point leaves a force of up to 0.20 eV/Å in r²SCAN on the structure that was relaxed with several. So the defect feels its periodic images strongly there, and the other methods' differences from r²SCAN are less sure.", "The pure crystal's own force constants and scattering rates were calculated once beforehand, in 715 core-hours, which the runs below leave out.", "VASP prints its BRMIX warning once in a charged cell's first, rough run, since that starts from neutral atoms' density. That one is harmless."], "on HSE06": ["Force constants that should be equal differ from their mean by up to 0.85 eV/Å², or 7.1% of a host atom's stiffness, so they are rough."], "on PBEsol": ["Force constants that should be equal differ from their mean by up to 0.79 eV/Å², or 6.9% of a host atom's stiffness, so they are rough."]}, "run_times": ["r²SCAN relaxation in VASP, 6 runs (72 to 192 atoms): 1,137 to 3,361 s each on 32 vCPUs (AMD EPYC).", "r²SCAN relaxation in VASP (72 atoms): 183 s on 16 vCPUs (AMD EPYC).", "r²SCAN force constants in VASP, 8 runs (72 atoms): 1,764 to 3,194 s each on 16 vCPUs (AMD EPYC, Intel Xeon).", "the change in the force constants, and the supercell's stability, 14 runs: 1 to 3 s each on 4 vCPUs (AMD EPYC, Intel Xeon).", "r²SCAN force constants in VASP, 16 runs (192 atoms): 2,220 to 6,309 s each on 32 vCPUs (AMD EPYC, Intel Xeon).", "the T-matrix, and the Boltzmann equation in phono3py, 3 runs: 259 to 334 s each on 16 vCPUs (AMD EPYC).", "the scattering's phase shifts, for any resonances, 3 runs: 69 to 97 s each on 16 vCPUs (AMD EPYC, Intel Xeon).", "HSE06 relaxation in VASP, 2 runs (72 atoms): 1,062 to 1,597 s each on 32 vCPUs (AMD EPYC).", "HSE06 force constants in VASP, 21 runs (72 atoms): 1,113 to 2,523 s each on 32 vCPUs (AMD EPYC, Intel Xeon).", "PBEsol relaxation in VASP (72 atoms): 562 s on 16 vCPUs (AMD EPYC).", "PBEsol force constants in VASP, 3 runs (72 atoms): 2,029 to 2,612 s each on 16 vCPUs (AMD EPYC, Intel Xeon)."]}